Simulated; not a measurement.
{"formula": "Ca2Pd3Au4", "space_group": "Fmmm", "property": "Mössbauer parameters", "of": {"nucleus": "197Au"}, "method": {"name": "r²SCAN", "program": "dft", "known_error": "Those of linear gold(I) were 11 to 38% too small, and those of square-planar gold(III) up to 1.9 mm/s off, most of all where the measured one is near zero."}, "notes": ["Spin–orbit coupling is left out, which can move the gradients at and beside Au. In our tests it moved some heavy elements' by next to nothing, and Bi's in Bi₂Se₃ by over half.", "The line was fitted to shifts from −1.47 to +2.45 mm/s, so one outside that range may be further off."], "values": {"sites": {"Au": {"isomer_shift_mm_per_s": null, "quadrupole_splitting_mm_per_s": -1.97, "Vzz_1e21_V_per_m2": -17.8, "asymmetry": 0.53, "Vzz_axis": "towards a neighbouring Pd"}}}, "structure": {"cell": {"a": 5.344, "b": 9.274, "c": 13.734}, "sites": [["Ca", "8i", 0, 0, 0.37], ["Pd", "4a", 0, 0, 0], ["Pd", "8e", 0.25, 0.25, 0], ["Au", "16m", 0, 0.1605, 0.1707]], "relaxed_in": "r²SCAN", "starting_structure": "a calculated one from the Alexandria database"}, "ground_state": {"method": "r²SCAN", "program": "dft", "energy_above_hull_meV_per_atom": 0, "magnetic_order": "none"}, "notes_on_the_results": {"notes": ["The parameters are for atoms at rest. Velocities are for the γ ray of 77.3 keV. The splitting has the sign of eQVzz, for the ground level's tabulated quadrupole moment Q of +547 mb (Stone, IAEA, INDC(NDS)-0833, 2021).", "At Au the isomer shift comes out as +2.84 mm/s.", "By Löwdin's projections in the DFT code, Au's d orbitals hold 9.73 electrons, and dxy + dx²−y² − (dxz + dyz)/2 − dz² is +0.04, with z along the axis of Vzz. These counts move charge from anions to cations, so they compare only between sites with like neighbours, and to about 0.03 electron. A positive imbalance makes Vzz more positive, but uneven p orbitals, which aren't counted, often outweigh it.", "The isomer shift is against a source in Pt, from the density at the nucleus by a straight line that is fitted to the measured shifts of 12 sites. It misses those by nearly a fifth of their range, so the shift isn't given as a value."]}, "run_times": {"this_property": ["r²SCAN single point with electric field gradients (9 atoms, 2,592 k-points): 75 s on 16 vCPUs (Intel Xeon).", "r²SCAN single point with electric field gradients on a coarser k-mesh as a check (9 atoms, 1,152 k-points): 66 s on 4 vCPUs (Intel Xeon).", "r²SCAN single point (9 atoms, 600 k-points): 36 s on 4 vCPUs (AMD EPYC).", "Together these used 27 vCPU-minutes."]}}